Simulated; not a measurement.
{"formula": "In3Sb2", "space_group": "P-3m1", "property": "Mössbauer parameters", "of": {"nucleus": "121Sb"}, "method": {"name": "r²SCAN+rVV10", "program": "dft", "known_error": "In our tests its isomer shifts missed 16 measured ones by 0.5 mm/s on average, and its quadrupole couplings missed 83 measured ones of various elements, three of them Sb's, by 10% in the median."}, "notes": ["The parameters are for atoms at rest. Velocities are for the γ ray of 37.13 keV. The coupling is eQVzz, for the ground level's tabulated quadrupole moment Q of −543 mb (Stone, IAEA, INDC(NDS)-0833, 2021).", "The isomer shift is against InSb, from the density at the nucleus by a straight line that is fitted to the measured shifts of 16 sites. In our tests that line put InSb itself at +0.47 mm/s, and not at zero. How well it ranks similar crystals hasn't been tested.", "Spin–orbit coupling is left out, which can move the gradients at and beside In and Sb. In our tests it moved some heavy elements' by next to nothing, and Bi's in Bi₂Se₃ by over half."], "structure": {"cell": {"a": 4.905, "c": 7.28}, "sites": [["In", "1a", 0, 0, 0], ["In", "2d", "1/3", "2/3", 0.3551], ["Sb", "2d", "1/3", "2/3", 0.772]], "relaxed_in": "r²SCAN+rVV10", "starting_structure": "a calculated one from the Alexandria database"}, "values": {"sites": {"Sb": {"isomer_shift_mm_per_s": -1.21, "quadrupole_coupling_mm_per_s": 2.31, "Vzz_1e21_V_per_m2": -5.27, "asymmetry": 0, "Vzz_axis": "along c (towards a neighbouring In)"}}}, "ground_state": {"method": "r²SCAN+rVV10", "program": "dft", "energy_above_hull_meV_per_atom": 131, "magnetic_order": "none"}, "notes_on_the_results": {"notes": ["By Löwdin's projections, Sb's valence shell holds 1.58 s and 3.39 p electrons, of which the p orbital along the axis of Vzz holds 1.16 electrons, and the two across it 1.11 each on average. These counts move charge from anions to cations, so they compare only between sites with like neighbours, and to about 0.03 electron. In our tests an imbalance of under 0.2 electron followed the gradient poorly. In a few test crystals an s electron was worth about −19 mm/s of shift, and a p electron +1."]}, "run_times": {"this_property": ["r²SCAN+rVV10 single point with electric field gradients, 2 runs (5 atoms): 6 s (1,521 k-points) and 9 s (3,179 k-points) on 16 vCPUs (AMD EPYC).", "r²SCAN+rVV10 single point (5 atoms, 700 k-points): 15 s on 4 vCPUs (AMD EPYC).", "Together these used 5.0 vCPU-minutes."]}}